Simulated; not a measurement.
{"material": "amorphous Ca₀.₉Hf₀.₁O₁.₁ on GaN", "family": "amorphous insulators on GaN and silicon carbide", "design": {"channel": "GaN", "host": "Ca", "guest": "Hf", "share": 0.1, "nitrogen": 0}, "what": "one cell of amorphous Ca₀.₉Hf₀.₁O₁.₁", "formula": "Ca47Hf5O57", "method": "Quenched from the melt with the learned potential PET-MAD, which also gave the vibrations, and relaxed with its cell in r²SCAN (our DFT code). The gap with vibrations is from one snapshot, so its difference from the gap at rest is noisy. A gap is at Γ. It passes over one filled level for every 20 anions, and up to as many empty ones that are spread over fewer than ten atoms. Our DFT code is version 0.2.0, and VASP is version 6.6.1, in our patched build r10. PET-MAD gives forces in two ways, as the gradient of its energy and by a quicker direct prediction, which needn't agree with it. This cell was quenched with the gradient, and the glasses in the method's own check against measurements with the direct forces. The optical permittivity is from r²SCAN in VASP.", "check_against_measurements": {"summary": "Barriers for holes were compared with 18 photoemission values from three groups, mostly of simple oxides on GaN. A change of insulator within one group's values was 0.63 eV off, against 1.03 eV for predicting no change, but among the metal oxides alone it was hardly better than predicting no change. Barriers for electrons failed the same check (1.6 eV off, no better than no change), and oxynitrides, the interface's own dipole and the other properties are unchecked.", "properties": {"barrier for holes": {"bar": "missed, with an error in a change of 0.63 eV, where 0.5 was allowed and predicting no change gives 1.03", "least_change_taken_as_resolved": "0.65 eV"}}, "failed": {"barrier for electrons": "an error in a change of 1.63 eV, against a bar of 0.50 and 1.60 for predicting no change"}}, "known_limit": "Against 12 measured cases on GaN and SiC, ten of this method's conduction edges were within about 0.8 eV, as often high as low. MgO's was about 3 eV too low, and that of an oxide of Al and Ti 1.5 eV too high. So a change in the barrier for electrons between insulators was no better than predicting none.", "caveats": ["By our own rule, a cell is partly crystallised if its cations' strongest Bragg peak is over half a perfect crystal's. Glassy ones have 0.15 to 0.4 of it, and some lie between.", "The hybrid's gaps of these glasses can miss those of real films by about 2 eV either way. Silica's is 9.9 eV against a measured 8.9 (Afanas'ev and Stesmans, 2000), and MgO's barriers on GaN are 2.3 eV for holes and 0.1 for electrons, against a measured 1.2 and 2.8 (Supardan and colleagues, 2019)."], "quench_ps": 13.8, "partly_crystallised": false, "density_g_cm3": 3.6, "optical_permittivity_zz": 3.347, "gap_ev": {"r2scan": 3.295, "hse06": 4.244, "dielectric_dependent_pbe0": 5.391, "dielectric_dependent_pbe0_with_vibrations": 5.373}, "cations": {"Ca": {"anions_around": 5.319, "median_bond_angstrom": 2.346}, "Hf": {"anions_around": 5.4, "median_bond_angstrom": 2.065}}, "largest_force_left_ev_angstrom": 0.053, "structure_from_learned_potential": {"lattice_angstrom": [[11.939, 0.0, 0.0], [0.0, 11.939, 0.0], [0.0, 0.0, 11.939]], "sites_fractional": [["Ca", 0.5664, 0.951, 0.3111], ["Ca", 0.7236, 0.7858, 0.8], ["Ca", 0.5191, 0.46, 0.4507], ["O", 0.4058, 0.03, 0.2623], ["Ca", 0.7115, 0.0032, 0.6016], ["O", 0.3816, 0.6158, 0.8264], ["Ca", 0.5081, 0.2737, 0.7661], ["O", 0.9588, 0.9825, 0.0333], ["O", 0.037, 0.2752, 0.1135], ["O", 0.8846, 0.1819, 0.9037], ["O", 0.1216, 0.034, 0.8119], ["Ca", 0.8718, 0.3238, 0.0432], ["O", 0.0967, 0.2894, 0.4738], ["O", 0.3248, 0.3131, 0.7194], ["O", 0.8644, 0.6865, 0.9526], ["O", 0.72, 0.9296, 0.9332], ["Ca", 0.8917, 0.5694, 0.552], ["O", 0.2555, 0.8047, 0.2902], ["Ca", 0.0903, 0.9307, 0.1554], ["Ca", 0.1559, 0.6821, 0.6115], ["Ca", 0.4174, 0.7713, 0.7015], ["Ca", 0.2733, 0.2651, 0.5431], ["O", 0.5235, 0.4122, 0.8992], ["Ca", 0.08, 0.1455, 0.9828], ["O", 0.1575, 0.4955, 0.2353], ["O", 0.4257, 0.5713, 0.3013], ["Hf", 0.5789, 0.6398, 0.2458], ["Ca", 0.1178, 0.4306, 0.0449], ["Ca", 0.7982, 0.8253, 0.3193], ["O", 0.2295, 0.7578, 0.0231], ["O", 0.84, 0.9483, 0.4677], ["Ca", 0.4578, 0.0045, 0.5932], ["O", 0.3687, 0.9691, 0.7623], ["O", 0.7209, 0.7102, 0.1551], ["Ca", 0.2514, 0.9157, 0.9067], ["O", 0.2204, 0.0242, 0.0597], ["Ca", 0.2716, 0.9804, 0.39], ["O", 0.9814, 0.6955, 0.6665], ["Ca", 0.0712, 0.2151, 0.2801], ["O", 0.3242, 0.844, 0.5431], ["Ca", 0.9786, 0.5777, 0.2717], ["Ca", 0.3914, 0.7224, 0.4225], ["O", 0.7235, 0.9715, 0.2068], ["O", 0.358, 0.3439, 0.3994], ["Hf", 0.7589, 0.5814, 0.0307], ["O", 0.2188, 0.5047, 0.6103], ["Ca", 0.3923, 0.4942, 0.6792], ["Ca", 0.5337, 0.0136, 0.8502], ["Hf", 0.9124, 0.8248, 0.5828], ["O", 0.9541, 0.4039, 0.6575], ["O", 0.5736, 0.3948, 0.6352], ["O", 0.5872, 0.1222, 0.6916], ["Ca", 0.2772, 0.1478, 0.7984], ["Ca", 0.3878, 0.1064, 0.0788], ["O", 0.1037, 0.5412, 0.8732], ["O", 0.7558, 0.6268, 0.6867], ["O", 0.9078, 0.203, 0.3716], ["O", 0.8297, 0.2113, 0.5942], ["O", 0.2168, 0.7664, 0.7783], ["O", 0.1004, 0.0266, 0.3198], ["O", 0.8657, 0.4959, 0.1367], ["Ca", 0.7834, 0.0694, 0.0467], ["Ca", 0.9877, 0.0537, 0.4658], ["Ca", 0.3504, 0.3474, 0.9482], ["O", 0.1762, 0.2936, 0.9079], ["Ca", 0.9324, 0.0023, 0.8426], ["Ca", 0.1691, 0.4737, 0.4321], ["Ca", 0.6454, 0.2401, 0.5466], ["O", 0.7914, 0.4528, 0.9052], ["O", 0.6362, 0.6579, 0.9245], ["O", 0.8962, 0.4431, 0.4085], ["Hf", 0.9342, 0.3132, 0.5024], ["O", 0.4604, 0.9419, 0.0081], ["O", 0.0615, 0.8889, 0.5404], ["Ca", 0.4799, 0.5806, 0.9891], ["Ca", 0.6044, 0.8293, 0.0437], ["Ca", 0.644, 0.5143, 0.782], ["Ca", 0.2042, 0.943, 0.657], ["O", 0.8428, 0.9086, 0.7061], ["O", 0.6578, 0.5576, 0.3707], ["O", 0.8309, 0.726, 0.4745], ["Ca", 0.4696, 0.2062, 0.3264], ["O", 0.2945, 0.5194, 0.0299], ["O", 0.969, 0.7798, 0.2291], ["O", 0.6185, 0.508, 0.1268], ["O", 0.2878, 0.0858, 0.5502], ["O", 0.6266, 0.3028, 0.3702], ["Ca", 0.1367, 0.399, 0.7461], ["Ca", 0.3532, 0.8735, 0.1404], ["Ca", 0.8397, 0.2954, 0.7668], ["Ca", 0.5887, 0.3298, 0.0601], ["O", 0.0732, 0.6304, 0.4405], ["O", 0.426, 0.2837, 0.1419], ["O", 0.5907, 0.856, 0.6626], ["O", 0.5911, 0.0755, 0.4464], ["O", 0.5732, 0.7733, 0.3583], ["O", 0.4335, 0.175, 0.9088], ["Ca", 0.7437, 0.1421, 0.3087], ["Ca", 0.3404, 0.4204, 0.229], ["O", 0.4685, 0.6256, 0.5681], ["Hf", 0.2325, 0.6467, 0.8967], ["Ca", 0.2723, 0.6471, 0.1781], ["Ca", 0.0876, 0.7993, 0.3719], ["Ca", 0.866, 0.8248, 0.0716], ["Ca", 0.7467, 0.4174, 0.2815], ["Ca", 0.9238, 0.5867, 0.809], ["Ca", 0.6452, 0.6971, 0.5355], ["O", 0.4694, 0.719, 0.1318], ["O", 0.7356, 0.2381, 0.1375]]}, "structure_after_r2scan": {"lattice_angstrom": [[12.076, 0.192, -0.166], [0.192, 12.025, -0.061], [-0.166, -0.061, 11.719]], "sites_fractional": [["Ca", 0.5685, 0.9514, 0.3114], ["Ca", 0.7261, 0.7813, 0.802], ["Ca", 0.5228, 0.4599, 0.4511], ["O", 0.4062, 0.0316, 0.2659], ["Ca", 0.7075, 0.9968, 0.6045], ["O", 0.3786, 0.6171, 0.8251], ["Ca", 0.5098, 0.2713, 0.7688], ["O", 0.9569, 0.9765, 0.0272], ["O", 0.0428, 0.2792, 0.115], ["O", 0.8902, 0.1812, 0.9043], ["O", 0.1279, 0.038, 0.809], ["Ca", 0.8729, 0.3218, 0.0473], ["O", 0.0985, 0.29, 0.4726], ["O", 0.3268, 0.3176, 0.724], ["O", 0.8573, 0.6834, 0.9522], ["O", 0.7094, 0.9251, 0.937], ["Ca", 0.8813, 0.5713, 0.5486], ["O", 0.2552, 0.8056, 0.2898], ["Ca", 0.0923, 0.9234, 0.1478], ["Ca", 0.1441, 0.6776, 0.6164], ["Ca", 0.4191, 0.7711, 0.7022], ["Ca", 0.2759, 0.2715, 0.5418], ["O", 0.5232, 0.4099, 0.9014], ["Ca", 0.0856, 0.1509, 0.9797], ["O", 0.1584, 0.505, 0.232], ["O", 0.4299, 0.5698, 0.299], ["Hf", 0.5791, 0.6389, 0.2474], ["Ca", 0.1182, 0.4339, 0.0442], ["Ca", 0.7988, 0.827, 0.317], ["O", 0.2272, 0.7624, 0.0241], ["O", 0.8414, 0.9509, 0.468], ["Ca", 0.4571, 0.0033, 0.5939], ["O", 0.372, 0.9654, 0.7622], ["O", 0.7189, 0.709, 0.1583], ["Ca", 0.2591, 0.9181, 0.9072], ["O", 0.219, 0.0253, 0.0637], ["Ca", 0.2735, 0.9838, 0.3905], ["O", 0.9729, 0.692, 0.6685], ["Ca", 0.0713, 0.2061, 0.2812], ["O", 0.3342, 0.8549, 0.5374], ["Ca", 0.9764, 0.587, 0.2658], ["Ca", 0.3915, 0.7229, 0.4215], ["O", 0.7222, 0.972, 0.2051], ["O", 0.365, 0.3437, 0.4018], ["Hf", 0.7569, 0.5802, 0.0312], ["O", 0.217, 0.5035, 0.6059], ["Ca", 0.3905, 0.4943, 0.6771], ["Ca", 0.5338, 0.0107, 0.8534], ["Hf", 0.9112, 0.8254, 0.5828], ["O", 0.957, 0.4064, 0.6586], ["O", 0.5709, 0.3899, 0.6365], ["O", 0.5882, 0.1185, 0.6939], ["Ca", 0.2806, 0.1466, 0.787], ["Ca", 0.3841, 0.1069, 0.0798], ["O", 0.1059, 0.5478, 0.8685], ["O", 0.7517, 0.6179, 0.6873], ["O", 0.9108, 0.2017, 0.3703], ["O", 0.8356, 0.2155, 0.5939], ["O", 0.2171, 0.7702, 0.7752], ["O", 0.0978, 0.0183, 0.3225], ["O", 0.8652, 0.4945, 0.1386], ["Ca", 0.7842, 0.0677, 0.0409], ["Ca", 0.9861, 0.0518, 0.4696], ["Ca", 0.3498, 0.3466, 0.9429], ["O", 0.1751, 0.2963, 0.907], ["Ca", 0.9453, 0.0048, 0.8369], ["Ca", 0.1542, 0.4752, 0.4284], ["Ca", 0.6489, 0.2371, 0.5493], ["O", 0.7929, 0.4514, 0.9041], ["O", 0.6312, 0.6563, 0.9234], ["O", 0.9028, 0.4439, 0.4065], ["Hf", 0.9379, 0.3137, 0.5022], ["O", 0.453, 0.9399, 0.0086], ["O", 0.0605, 0.8832, 0.5472], ["Ca", 0.4791, 0.5777, 0.9884], ["Ca", 0.5985, 0.825, 0.0435], ["Ca", 0.6411, 0.5115, 0.7804], ["Ca", 0.2082, 0.9402, 0.6552], ["O", 0.8433, 0.9056, 0.7108], ["O", 0.6598, 0.5575, 0.3775], ["O", 0.8203, 0.7312, 0.4775], ["Ca", 0.4748, 0.2068, 0.3277], ["O", 0.2946, 0.5219, 0.0268], ["O", 0.9665, 0.7818, 0.2273], ["O", 0.6225, 0.5068, 0.1283], ["O", 0.2864, 0.092, 0.5584], ["O", 0.6314, 0.3021, 0.369], ["Ca", 0.1391, 0.4019, 0.7441], ["Ca", 0.3535, 0.8741, 0.1449], ["Ca", 0.8465, 0.2991, 0.768], ["Ca", 0.5866, 0.3285, 0.0666], ["O", 0.0653, 0.6372, 0.439], ["O", 0.4256, 0.2831, 0.143], ["O", 0.5915, 0.8545, 0.6632], ["O", 0.5949, 0.0767, 0.4462], ["O", 0.5673, 0.7741, 0.3586], ["O", 0.4323, 0.1724, 0.908], ["Ca", 0.746, 0.1408, 0.3095], ["Ca", 0.3392, 0.4212, 0.2313], ["O", 0.4688, 0.625, 0.5705], ["Hf", 0.2321, 0.6502, 0.8963], ["Ca", 0.2744, 0.6485, 0.1775], ["Ca", 0.0901, 0.8049, 0.3708], ["Ca", 0.859, 0.8269, 0.0677], ["Ca", 0.7494, 0.4179, 0.2839], ["Ca", 0.9205, 0.5807, 0.8084], ["Ca", 0.6415, 0.6976, 0.5366], ["O", 0.4682, 0.7175, 0.1305], ["O", 0.739, 0.2354, 0.1352]]}, "run_times": ["r²SCAN and HSE06 on the channel's crystal in our DFT code (4 atoms): 11 s on 16 vCPUs (Intel Xeon).", "melt and quench of the insulator on the channel with PET-MAD, 10 runs (292 atoms): 1,151 to 2,296 s each on 16 vCPUs (AMD EPYC).", "r²SCAN relaxation of the stack in our DFT code, 10 runs (382 atoms): 377 to 1,140 s each on 16 vCPUs (AMD EPYC, Intel Xeon).", "melt, quench and vibrations of the glass with PET-MAD, on its energy's gradient, 6 runs (109 atoms): 3,673 to 3,803 s each on 4 vCPUs (AMD EPYC).", "r²SCAN relaxation of the glass in our DFT code, 6 runs (109 atoms): 80 to 2,000 s each on 16 vCPUs (AMD EPYC, Intel Xeon).", "levels of the glass in our DFT code, once with HSE06 and twice with dielectric-dependent PBE0, 6 runs (109 atoms): 350 to 1,003 s each on 16 vCPUs (AMD EPYC, Intel Xeon)."]}